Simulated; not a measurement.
{"formula": "HoAgTe2", "space_group": "P-42_1m", "property": "quasiparticle band gap", "method": {"name": "G₀W₀ from r²SCAN, without phonons or spin–orbit coupling, but for the values that name the coupling", "program": "our DFT code", "known_error": "In our tests on 16 compounds of silver, whose filled d levels lie near the valence top, G₀W₀ from r²SCAN was 0.2 eV narrower than the measured gap on average."}, "notes": ["The 4f electrons of Ho are held in the core, so this is the gap between the other bands, and any 4f level inside it is missed. There is no harder PAW file with that core, so every run has the usual one for Ho.", "Spin–orbit coupling on Te can narrow the gap by tenths of an eV or more where its p or d states form a band edge, above all a degenerate one.", "Our DFT code gives the quasiparticle levels, and our own scripts extrapolate them in plane waves and k-points and interpolate them onto a denser mesh of k-points.", "Coordinates of k are in the reciprocal axes of the conventional cell.", "The remaining notes are on the crystal's structure and ground state.", "Ho is calculated as trivalent, with its 4f electrons held in the core, so their moment and levels are left out. Its PAW file is pslibrary's, regenerated with an added f projector that was set by agreement with VASP.", "The ground state's values with spin–orbit coupling are our DFT code's without it, plus the changes that VASP finds in r²SCAN, since our DFT code can't add it with our PAW files that hold 4f electrons in the core."], "caution": "The crystal's structure or ground state is in some doubt; see the notes after the results.", "structure": {"cell": {"a": 7.072, "c": 4.604}, "sites": [["Ag", "2a", 0, 0, 0], ["Ho", "2c", 0, 0.5, 0.1961], ["Te", "4e", 0.2028, 0.7028, 0.7096]], "relaxed_in": "r²SCAN+rVV10", "starting_structure": "a calculated one from the Materials Project"}, "values": {"band_gap_eV": 1.66, "gap_type": "indirect, but nearly direct", "valence_top_at": "Γ", "conduction_bottom_at": "near k = (0, 0, 0.06)", "least_direct_gap_eV": 1.71, "least_direct_gap_at": "near k = (0, 0, 0.03)", "numerical_error_eV": 0.06, "quasiparticle_weight_at_valence_top": 0.78, "quasiparticle_weight_at_conduction_bottom": 0.79, "gap_between_the_same_states_in_r²SCAN_eV": 1.07, "gap_between_the_same_states_with_bare_exchange_eV": 6.7, "band_gap_with_spin_orbit_eV": 1.59, "least_direct_gap_with_spin_orbit_eV": 1.64}, "ground_state": {"method": "r²SCAN+rVV10", "program": "our DFT code", "energy_above_hull_meV_per_atom": 0, "band_gap_eV": 1.05, "band_gap_with_spin_orbit_eV": 0.98, "magnetic_order_without_4f_moments": "none"}, "notes_on_the_results": {"notes": ["G₀W₀ starts from r²SCAN without rVV10, whose gap on this structure is 1.07 eV.", "At their nearest, the two edges' k-points lie 0.08 Å⁻¹ apart.", "On 64 k-points, with the screening and the empty bands cut off at 100 eV, G₀W₀'s gap is an unconverged 1.53 eV. Extrapolating the mesh, from 32 and 64 points, changes that by +0.01 eV. Extrapolating the basis, by runs with harder PAW files and cutoffs of up to 260 eV on a coarser mesh, and by a remainder that is fitted to higher cutoffs in small cells, changes it by +0.12 eV. An edge lies between the mesh's points, where the correction is interpolated. The numerical error is about ±0.06 eV, mostly from the basis.", "The gap with spin–orbit coupling is G₀W₀'s, less the 0.07 eV that the coupling takes from the gap in VASP's r²SCAN on this structure. That is only an estimate. The least direct gap with it is estimated in the same way. The coupling can't be added in our DFT code, since our PAW files with 4f electrons in the core are only scalar-relativistic.", "The remaining notes are on the crystal's structure and ground state.", "Learned potentials relaxed some other structures of this formula and put them higher, and DFT didn't calculate them, so one may still be lower."]}, "run_times": {"this_property": ["Our DFT code, G₀W₀@r²SCAN quasiparticle energies with their ground state, 5 runs (8 atoms): from 11 s (2 k-points, 585 bands, 100 eV screening cutoff) to 3.7 min (32 k-points, 585 bands, 100 eV screening cutoff) on 4 vCPUs (Intel Xeon), summing to 7.6 min.", "Our DFT code, G₀W₀@r²SCAN quasiparticle energies with their ground state (8 atoms, 64 k-points, 585 bands, 100 eV screening cutoff): 39 s on 16 vCPUs (AMD EPYC).", "Our DFT code, r²SCAN+rVV10 single point with band energies (8 atoms, 48 k-points, bands at 11 k-points): 27 s on 4 vCPUs (Intel Xeon).", "Together these used 43 vCPU-minutes."]}}